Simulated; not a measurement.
{"formula": "Sc6Ir5Pt", "space_group": "Cmmm", "property": "plasma frequency and Fermi velocity", "method": {"name": "r²SCAN", "program": "The DFT code and BoltzTraP2 26.3.1", "known_error": "In our tests on 28 metals, its plasma frequencies missed the measured ones by 13% in the median and were mostly too high, most of all in the magnets Fe and FeSn, at 1.7 and 2.6 times the measured."}, "notes": ["BoltzTraP2 interpolated the bands from 1222 irreducible k-points. The sums over the Fermi surface are at 300 K, without spin–orbit coupling. The plasma frequency is Drude's, unscreened. All electrons are taken to have one mean free path λ, which isn't calculated. Correlations that make electrons heavier are left out.", "These are the figures of the magnetic order that is given, and can change much with that order."], "caution": "The crystal's structure or ground state is in some doubt; see the notes after the results.", "structure": {"cell": {"a": 4.584, "b": 13.751, "c": 6.385}, "sites": [["Sc", "4k", 0, 0, 0.248], ["Sc", "8n", 0, 0.3323, 0.2494], ["Ir", "2b", 0.5, 0, 0], ["Ir", "4i", 0, 0.1664, 0], ["Ir", "4j", 0, 0.1667, 0.5], ["Pt", "2c", 0.5, 0, 0.5]], "relaxed_in": "r²SCAN", "starting_structure": "a calculated one from the Alexandria database"}, "values": {"plasma_frequency_eV": 4.44, "rms_fermi_velocity_1e5_m_per_s": 5.87, "resistivity_times_mean_free_path_1e-16_ohm_m2": 16.2, "lowest_plasma_frequency_eV": 3.04, "highest_plasma_frequency_eV": 5.05, "resistivity_times_mean_free_path_along_best_axis_1e-16_ohm_m2": 12.7, "resistivity_times_mean_free_path_along_worst_axis_1e-16_ohm_m2": 31.7, "spin_polarisation_of_current_percent": 21}, "ground_state": {"method": "r²SCAN", "program": "dft", "energy_above_hull_meV_per_atom": 15, "magnetic_order": "ferromagnetic", "kind_of_order_is_decided_in_this_method": false}, "notes_on_the_results": {"notes": ["The plasma frequency is 5.05 eV along a, 4.94 along b and 3.04 along c, with a root mean square of 4.44.", "The resistivity times λ is 12.7 × 10⁻¹⁶ Ω m² along a, 13.4 along b and 31.7 along c, with a harmonic mean of 16.2.", "The mean plasma frequency is 3.45 eV for the majority spin and 2.80 eV for the minority spin, which add in squares. In these sums the two spins have 0.23 and 0.13 states per eV and atom, with root-mean-square velocities of 5.70 and 6.17 × 10⁵ m/s. With one relaxation time, the current's spin polarisation is 21%, in favour of the majority spin.", "The remaining notes are on the crystal's structure and ground state.", "The magnetic order is undecided, since a rougher run with opposed spins, which are slight within the atomic spheres, ended near or below parallel spins and wasn't followed up. DFT often gives a metal weak moments that the real one lacks, so this one's may not be real."]}, "run_times": {"this_property": ["r²SCAN single point with band energies, 9 runs (12 atoms, 432 k-points, spin-polarised): from 24 s (bands at 80 k-points) to 50 s (bands at 320 k-points) on 16 vCPUs (AMD EPYC), summing to 6.3 min.", "BoltzTraP2, band interpolation and Boltzmann transport, 4 runs (12 atoms): from 8 s (14 bands, 80 irreducible k-points) to 22 s (16 bands, 1,222 irreducible k-points) on 4 vCPUs (AMD EPYC), summing to 59 s.", "Together these used 1.8 vCPU-hours."]}}